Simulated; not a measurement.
{"formula": "Zr5Rh2In4", "space_group": "Pbam", "property": "relaxed structure and formation energy", "method": {"name": "r²SCAN", "program": "dft", "known_error": "On alloys and other crystals with few anions or none in our tests, it missed measured formation enthalpies by 0.05 eV per atom and volumes by 1.5% on average. Its competing phases and elements may have used one too. Put on one zero, their energies agreed within 0.13 meV per atom in nine of ten, but about one magnetic run in fifty ended in another state."}, "notes": ["A learned potential took the relaxation's first steps, and DFT finished it. No distortion of lower symmetry was looked for, except any that an order of spins or orbitals brings, so the crystal may be unstable against one.", "The hull is built from a list of measured and predicted phases of these elements, in the same method. Most of those were relaxed by a learned potential and then loosely by DFT, which in a few left the potential's cell as it was.", "In our tests the cohesive energies of 22 transition metals missed by 0.4 eV per atom on average, and a compound carries its elements' errors in proportion.", "The states at the Fermi level are averaged over about 0.1 eV.", "A label such as Zr1 counts that element's sites, in the structure's order.", "The formation energy is relative to ω-Zr (lower in r²SCAN than its usual form), fcc Rh and tetragonal In.", "Our list of phases has no other structure of this formula, so none was compared."], "values": {"formation_energy_eV_per_atom": -0.647, "energy_above_hull_meV_per_atom": 0, "cohesive_energy_eV_per_atom": 5.09, "band_gap_eV": 0.0, "states_at_fermi_level_per_eV_per_atom": 0.27, "unenhanced_sommerfeld_coefficient_mJ_per_K2_per_mol_of_atoms": 0.64, "density_g_per_cm3": 8.23, "volume_Å3_per_atom": 20.56, "magnetic_order": "none", "dimensions_of_bonding": 3, "is_polar": false, "nearest_neighbours_Å": {"Zr–Rh": 2.68, "Rh–In": 2.87, "Zr–Zr": 3.09}, "neighbours": {"Zr1": "4 Zr (2 at 3.09 and 2 at 3.41 Å) and 8 In (4 at 3.09 and 4 at 3.16 Å) [cuboctahedron]", "Zr2": "2 Rh at 2.68 Å (79° apart), 6 In (2 at 3.09, 2 at 3.10 and 2 at 3.13 Å) and 5 Zr at 3.09 to 3.57 Å", "Zr3": "4 Rh (2 at 2.76 and 2 at 2.84 Å), 6 In (2 at 3.13, 2 at 3.20 and 2 at 3.23 Å) and 3 Zr (2 at 3.41 and 1 at 3.57 Å)", "Rh": "6 Zr (2 at 2.68, 2 at 2.76 and 2 at 2.84 Å) and 3 In (1 at 2.87, 1 at 2.91 and 1 at 3.04 Å)", "In1": "2 Rh at 2.87 and 3.04 Å, 3 In (1 at 3.10 and 2 at 3.41 Å) and 8 Zr at 3.10 to 3.23 Å", "In2": "1 Rh at 2.91 Å, 8 Zr (4 at 3.09, 2 at 3.13 and 2 at 3.20 Å) and 3 In (1 at 3.10 and 2 at 3.41 Å)"}, "shortest_distances_of_other_pairs_Å": {"Rh–Rh": 3.41}, "lowest_mixture_of_other_formulas": [{"formula": "ZrIn", "space_group": "P4/mmm", "share_of_atoms": 0.455, "formation_energy_eV_per_atom": -0.434, "structure_is_from": "the Materials Project"}, {"formula": "Zr3Rh2In3", "space_group": "P-62m", "share_of_atoms": 0.364, "formation_energy_eV_per_atom": -0.697, "structure_is_by_analogy": true}, {"formula": "ZrRh", "space_group": "Pnma", "share_of_atoms": 0.182, "formation_energy_eV_per_atom": -0.871, "structure_is_from": "the Materials Project"}], "energy_above_that_mixture_meV_per_atom": -37}, "measured": ["Measured at an unlisted temperature: a = 7.583 Å, b = 17.398 Å and c = 3.374 Å (Zeitschrift für Naturforschung B 57, 1353, 2002; COD 7222510). The relaxed volume is 1.6% larger. In the measured cell, the relaxed fractional coordinates put every atom within 0.04 Å of its measured place.", "Measured: volume 20.23 Å³/atom (diffraction)."], "structure": {"cell": {"a": 7.601, "b": 17.472, "c": 3.406}, "sites": [["Zr", "2a", 0, 0, 0], ["Zr", "4g", 0.1387, 0.4193, 0], ["Zr", "4g", 0.2385, 0.7219, 0], ["Rh", "4h", 0.0533, 0.3069, 0.5], ["In", "4h", 0.0596, 0.8501, 0.5], ["In", "4h", 0.1984, 0.5675, 0.5]], "relaxed_in": "r²SCAN", "before_relaxation": {"source": "a measured one from the Crystallography Open Database", "space_group": "Pbam", "cell": {"a": 7.583, "b": 17.398, "c": 3.374}, "sites": [["Zr", "2a", 0, 0, 0], ["Zr", "4g", 0.1361, 0.4204, 0], ["Zr", "4g", 0.2422, 0.721, 0], ["Rh", "4h", 0.0484, 0.3066, 0.5], ["In", "4h", 0.0636, 0.85, 0.5], ["In", "4h", 0.2007, 0.5681, 0.5]]}}, "notes_on_the_results": {"notes": ["The relaxed crystal is itself among the listed phases, one from the Materials Project, and the Materials Project or the COD lists a sample in its space group.", "No lower state came from starting with parallel or opposed spins."]}, "run_times": {"relaxation_and_ground_state": ["The learned potential PET-MAD, first guess at the structure, which DFT may not use (22 atoms): 7 s on 4 vCPUs (AMD EPYC).", "r²SCAN single point, 4 runs (22 atoms): from 15 s (72 k-points, light settings) to 27 s (20 k-points, spin-polarised) on 4 vCPUs (AMD EPYC), summing to 85 s.", "r²SCAN single point, 8 runs: from 16 s (22 atoms, 80 k-points, spin-polarised, light settings) to 59 s (44 atoms, 40 k-points, spin-polarised, light settings) on 16 vCPUs (AMD EPYC), summing to 4.0 min.", "r²SCAN relaxation (22 atoms, 96 k-points, 5 steps): 29 s on 16 vCPUs (AMD EPYC).", "r²SCAN single point with band energies (22 atoms, 108 k-points, bands at 126 k-points): 38 s on 16 vCPUs (AMD EPYC).", "Together these used 88 vCPU-minutes."]}}